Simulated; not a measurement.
{"formula": "Rb3NaTh3S8", "space_group": "R-3m", "property": "relaxed structure and formation energy", "method": {"name": "r²SCAN+rVV10", "program": "our DFT code"}, "notes": ["A learned potential took the relaxation's first steps, and DFT finished it. No distortion of lower symmetry was looked for, except any that an order of spins or orbitals brings, so the crystal may be unstable against one.", "The values with spin–orbit coupling rest on a further run, with no atom moved. All the others leave it out. In our tests on ThN and ThTe, the coupling raised the formation energy by 0.01 eV per atom in our DFT code, but by 0.06 and 0.03 in VASP.", "The hull is built from a list of measured and predicted phases of these elements, in the same method. Most of those were relaxed by a learned potential and then loosely by DFT, which in a few left the potential's cell as it was.", "In our tests the cohesive energies of Th to Cm missed by up to 1 eV per atom.", "A label such as S1 counts that element's sites, in the structure's order.", "The formation energy is relative to bcc Rb, bcc Na, fcc Th and orthorhombic S₈.", "Our list of phases has no other structure of this formula, so none was compared.", "Thorium has no stable isotope, so this crystal is radioactive.", "The gap in r²SCAN+rVV10 is typically 20 to 30% too narrow, by our tests."], "values": {"formation_energy_eV_per_atom": -1.956, "energy_above_hull_meV_per_atom": 73, "cohesive_energy_eV_per_atom": 5.11, "band_gap_eV": 2.6, "gap_is_direct": false, "least_direct_gap_eV": 2.66, "density_g_per_cm3": 4.45, "volume_Å3_per_atom": 30.64, "magnetic_order": "none", "formation_energy_with_spin_orbit_eV_per_atom": -1.956, "band_gap_with_spin_orbit_eV": 2.6, "least_direct_gap_with_spin_orbit_eV": 2.66, "dimensions_of_bonding": 3, "is_polar": false, "nearest_neighbours_Å": {"Th–S": 2.77, "Na–S": 2.93, "Rb–S": 3.31}, "neighbours": {"Rb": "6 S (2 at 3.31 and 4 at 3.41 Å) [RbS₆ octahedron, angles 77 to 103°]", "Na": "6 S at 2.93 Å [NaS₆ octahedron, angles 83 to 97°]", "Th": "6 S (4 at 2.77 and 2 at 2.86 Å) [ThS₆ octahedron, angles 84 to 96°]", "S1": "3 Th at 2.86 Å and 3 Rb at 3.31 Å", "S2": "2 Th at 2.77 Å, 1 Na at 2.93 Å and 2 Rb at 3.41 Å"}, "lowest_mixture_of_other_formulas": [{"formula": "Rb3NaTh2S6", "space_group": "C2/m", "share_of_atoms": 0.8, "formation_energy_eV_per_atom": -1.955, "structure_is_from": "Alexandria"}, {"formula": "ThS2", "space_group": "Pnma", "share_of_atoms": 0.2, "formation_energy_eV_per_atom": -2.329, "structure_is_from": "the Materials Project"}], "energy_above_that_mixture_meV_per_atom": 73}, "structure": {"cell": {"a": 8.359, "c": 22.788}, "sites": [["Rb", "9d", 0.5, 0, 0.5], ["Na", "3a", 0, 0, 0], ["Th", "9e", 0.5, 0, 0], ["S", "6c", 0, 0, 0.2659], ["S", "18h", 0.1578, 0.8422, 0.6026]], "relaxed_in": "r²SCAN+rVV10", "before_relaxation": {"source": "a calculated one from the Alexandria database", "space_group": "R-3m", "cell": {"a": 8.433, "c": 23.125}, "sites": [["Rb", "9d", 0.5, 0, 0.5], ["Na", "3a", 0, 0, 0], ["Th", "9e", 0.5, 0, 0], ["S", "6c", 0, 0, 0.267], ["S", "18h", 0.1564, 0.8436, 0.604]]}}, "notes_on_the_results": {"notes": ["Through its 6 S, Na shares edges with 6 Th. Through its 6 S, Th shares edges with 2 Na and 4 Th. That count leaves out Rb.", "No moments survive from a start with parallel spins.", "The band gap is indirect, from the zone-boundary point k = (0, 0.5, 1) to Γ. The least direct gap lies at the zone-boundary point k = (0, 0.5, 1). Here k is in the reciprocal axes of the conventional cell."], "on_the_method": {"known_error": "On compounds with a large volume per atom in our tests, it missed measured formation enthalpies by 0.06 eV per atom and volumes by 1.7% on average. Its competing phases and elements may have used any of our builds. Put on one zero, their energies agreed within 0.13 meV per atom in nine of ten, but about one magnetic run in fifty ended in another state."}}, "run_times": {"relaxation_and_ground_state": ["The learned potential PET-MAD, first guess at the structure, which DFT may not use (15 atoms): 10 s on 4 vCPUs (AMD EPYC).", "Our DFT code, r²SCAN+rVV10 single point, 3 runs (15 atoms): from 14 s (16 k-points) to 36 s (108 k-points) on 4 vCPUs (Intel Xeon), summing to 82 s.", "Our DFT code, r²SCAN+rVV10 relaxation (15 atoms, 25 k-points, 5 steps): 8 s on 16 vCPUs (Intel Xeon).", "Our DFT code, r²SCAN+rVV10 single point with band energies, 2 runs (15 atoms, 25 k-points): 8 s (bands at 20 k-points) and 11 s (bands at 35 k-points) on 16 vCPUs (Intel Xeon).", "Our DFT code, r²SCAN+rVV10+SOC single point with band energies (15 atoms, 16 k-points, bands at 10 k-points): 19 s on 16 vCPUs (Intel Xeon).", "Together these used 18 vCPU-minutes."]}}